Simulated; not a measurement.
{"formula": "CrIrSbO6", "space_group": "P4_2nm", "property": "a calculation that gave no result", "of": {"calculation": "a fit to the energies of spin orders", "settings": {"transition": "Curie"}}, "method": {"name": "a fit to the energies of spin orders, for the crystal as relaxed in r²SCAN+U (U = 1 eV on Cr)", "program": "The DFT code for the ground state"}, "notes": ["The remaining notes are on the crystal's structure and ground state.", "The magnetic orders were compared without spin–orbit coupling, which is strong on Ir, and can change which is lowest.", "r²SCAN+U can choose the wrong magnetic order, or give one to a crystal that really has none."], "caution": "The crystal's structure or ground state is in some doubt; see the notes after the results.", "structure": {"cell": {"a": 4.565, "c": 9.314}, "sites": [["Cr", "2a", 0, 0, 0], ["Ir", "2a", 0, 0, 0.3341], ["Sb", "2a", 0, 0, 0.6671], ["O", "4c", 0.1926, 0.1926, 0.1642], ["O", "4c", 0.1951, 0.1951, 0.5014], ["O", "4c", 0.1948, 0.1948, 0.8353]], "relaxed_in": "r²SCAN+U (U = 1 eV on Cr)", "starting_structure": "a calculated one from the Alexandria database"}, "ground_state": {"method": "r²SCAN+U", "program": "dft", "energy_above_hull_meV_per_atom": 35, "magnetic_order": "ferrimagnetic"}, "notes_on_the_results": {"notes": ["The calculation in r²SCAN+U (U = 1 eV on Cr) gave no ordering temperature. The couplings were to be fitted to the energies of collinear orders. 12 runs were made, in cells of up to 36 atoms, of which 7 are left out, for moments that changed their sizes or directions. The k-meshes have 75 to 100 points. That leaves too few to fix the couplings, so there are no values. Spins that turn over or change size with their order don't follow a Heisenberg model.", "The remaining notes are on the crystal's structure and ground state.", "The crystal has moments on Ir, which has no U, and in our tests on such compounds the gap in r²SCAN+U was typically a third of HSE06's."]}, "run_times": {"this_calculation": ["r²SCAN+U single point, 4 runs (18 atoms, 100 k-points, spin-polarised): 17 to 22 s each on 4 vCPUs (AMD EPYC), summing to 78 s.", "r²SCAN+U single point, 8 runs (36 atoms, 75 k-points, spin-polarised): 19 to 42 s each on 16 vCPUs (Intel Xeon), summing to 3.8 min.", "Together these used 66 vCPU-minutes."]}}